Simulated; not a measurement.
{"formula": "Rb2LiCu3F12", "space_group": "R-3m", "property": "magnetic ordering temperature, exchange couplings and magnons", "method": {"name": "r²SCAN fit to collinear orders' energies, with a classical Monte Carlo", "program": "The DFT code and UppASD 6.0.2", "known_error": "Our tests had too few crystals with such spins to give its error."}, "notes": ["These values belong to the calculated collinear order, which may well not be the real one, and another order would have others.", "The couplings are from the energies of collinear orders, with the relaxed crystal held. 15 runs were made, in cells of up to 36 atoms. The k-meshes have 32 to 64 points. The order's distortion, which is averaged out of the structure, is left out of these runs too. It lowers the calculated order, so the model can understate that order's stability and its ordering temperature.", "The Curie–Weiss temperature is much rougher than an ordering temperature, and can have the wrong sign where couplings compete.", "With the same couplings, quantum spins S would have mean-field and Curie–Weiss temperatures (S + 1)/S times as large as these classical ones.", "The remaining notes are on the crystal's structure and ground state.", "r²SCAN can choose the wrong magnetic order, or give one to a crystal that really has none."], "caution": "Some of these results are doubtful; see the notes after them.", "structure": {"cell": {"a": 7.1, "c": 17.269}, "sites": [["Rb", "6c", 0, 0, 0.3681], ["Li", "3a", 0, 0, 0], ["Cu", "9d", 0.5, 0, 0.5], ["F", "18h", 0.1304, 0.8696, 0.1862], ["F", "18h", 0.1384, 0.8616, 0.9381]], "relaxed_in": "r²SCAN", "starting_structure": "a calculated one from the Alexandria database"}, "values": {"neel_temperature_K": null}, "ground_state": {"method": "r²SCAN", "program": "dft", "energy_above_hull_meV_per_atom": 4, "magnetic_order": "antiferromagnetic"}, "notes_on_the_results": {"notes": ["This fit gave KCuF₃ five times its measured temperature, so with spins on Cu none of the figures below is given as a value.", "They are fitted to E = −Σ J e·e over pairs of unit vectors, so a positive J favours parallel spins. There are 7 couplings, out to 7.1 Å, which take in those of longer bonds. Of the couplings, 3 are too small to tell from none, and taken as none. The fit misses the energies by 0.11 meV per spin, where those energies span 94 meV per spin. The spins are Cu 2.0 μB, by the orders' net moments.", "The chief couplings in meV, each with the first atom's number of such neighbours and how their spins lie: Cu–Cu −33.5 (4 at 3.55 Å, 67% opposed), −0.6 (4 at 6.11 Å, 67% opposed), −0.45 (4 at 6.15 Å, 33% opposed), −0.7 (4 at 7.10 Å, 67% opposed).", "All of one atom's couplings add up to: Cu +45.9 meV. In such a sum each counts as positive where it favours this order. In the model, parallel spins lie 94 meV per spin above this order, with the structure held.", "Cooled in UppASD, the model ends in a spiral or canted state, 10 meV per spin below this order. That gain is 31.3% of the cooled state's energy. In that state the Cu–Cu pairs at 3.55 Å that are parallel in this order have a mean cosine of −0.50, and the Cu–Cu pairs at 3.55 Å that are opposed in this order have a mean cosine of −0.50.", "In a classical Monte Carlo (UppASD) the cooled state orders at 10 K, against 261 K in mean field. That state isn't the collinear order that was calculated. In one direction its order has next to no stiffness, since its layers or chains are hardly coupled or since couplings cancel, and a lone layer or chain of such spins never quite orders. So the Monte Carlo's figure is only an estimate: the temperature at which the order spreads across the finite sample that was simulated, or across one of its layers. Whether and where the real crystal orders would depend on its anisotropy and on quantum fluctuations, which are left out. The Curie–Weiss temperature is −547 K for these classical spins.", "The remaining notes are on the crystal's structure and ground state.", "In rougher runs, whose k-points may differ, another magnetic order lies only 0.6 meV per Cu above the one that is given, and has a gap in r²SCAN that is about 0.4 eV narrower.", "A non-collinear magnetic order, of which none was calculated, is likely to be lower.", "In its magnetic order, a distortion shifts atoms by up to 0.05 Å, which is averaged out in the structure that is given.", "Without a U, the gap in r²SCAN of a compound with moments on an open d shell can be several times too narrow."]}, "run_times": {"this_property": ["r²SCAN single point, 14 runs (spin-polarised): from 11 s to 41 s (both of those: 36 atoms, 32 k-points) on 16 vCPUs (Intel Xeon), summing to 5.6 min.", "r²SCAN single point (18 atoms, 4×4×4 k-mesh, spin-polarised): 29 s on 4 vCPUs (Intel Xeon).", "UppASD, classical Heisenberg Monte Carlo temperature scan with the model's ground state (6 spins and 48 couplings per cell, supercells of some thousands of spins): 25 s on 16 vCPUs (AMD EPYC).", "Together these used 98 vCPU-minutes."]}}